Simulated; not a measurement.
{"fragment": "P2", "formula": "P2", "face": "CoAl(110)", "about": "Part of a survey of atoms and small clusters of C, B, Si and P, some with N or O, which a precursor or co-reactant might leave in the thermal atomic layer deposition of CoAl on itself. The slab was cut from the crystal at rev-vdW-DF2's lattice (a = 2.839 Å), and is 6.2 Å thick, with its lowest 50% of atoms held and Al and Co outermost. It's the face that NiAl and RhAl have lowest in rev-vdW-DF2, and its surface energy is 5% above that of CoAl's own lowest, (210), at the middle of the film's range of chemical potentials. In rev-vdW-DF2's tests of this slab with Cl, CO and an adatom, a finer k-mesh than the energies' moved an energy of adsorption by up to 0.02 eV (0.8%), a wider cell (where the site was the same) by 0.006 eV (0.3%), and more held layers by 0.04 eV (1.9%), where the percentages are of those energies' mean size. The clean slab has no moment in rev-vdW-DF2, but r²SCAN+rVV10 has a magnetic state that is 41 meV an atom lower, which isn't used.", "method": "Plane-wave PAW DFT. rev-vdW-DF2 made the structures and vibrations, from starts that learned potentials proposed, and r²SCAN+rVV10, optB88-vdW and RPBE are single points on those structures. optB88-vdW is close kin to rev-vdW-DF2, so their agreement shows little, and RPBE has no dispersion, so it binds large fragments too weakly. A star marks what is adsorbed. Each fragment is alone in its cell on a clean face, where a film that grows is crowded and rough. Energies are electronic, with no zero-point energy unless they say so. The slab is Al32Co32, with its lowest 32 atoms held, in a cell of 0.91 nm² by 20 Å, with a dipole correction. Its k-mesh is 2×2 shifted for structures and 3×3 shifted for energies, which are extrapolated from a Gaussian smearing of 0.2 eV. Each energy had a search for lower electronic states. rev-vdW-DF2's also tested for a magnet, and the other methods have spin only where it found one. Free molecules and solids were relaxed in rev-vdW-DF2 too, in cells and meshes of their own, and each method has one cutoff for them and the slab. Atoms count as bonded within 1.22 times the sum of their covalent radii plus 0.1 Å, and hollows of different stacking aren't told apart. Wavenumbers are with the slab held still, so by the reduced mass the stretch of a bond to one of its atoms is too low, by up to about half where that atom is much the lighter.", "search": "The learned potential PET-MAD relaxed 40 starts, which were made by docking it at random sites. It then tried 16 changes to the lowest. Another learned potential relaxed 48 more starts. DFT relaxed 2 of the proposed structures.", "known_errors": ["Against 9 binding energies of H, O and small molecules on Ru, Rh and Ir, derived from measurements, the mean absolute error was 0.33 eV (29% of the mean size) in rev-vdW-DF2, 0.49 (43%) in r²SCAN+rVV10, 0.33 (29%) in optB88-vdW and 0.29 (25%) in RPBE. In rev-vdW-DF2, all of them were too strong. RPBE's error is mostly that of NH₃ and two alkanes, which it binds too weakly or not at all. In rev-vdW-DF2, 7 differences between them of over 0.2 eV (0.61 on average) were 25% off, and 100% had the right sign. So rev-vdW-DF2 missed our pass mark (0.2 eV and 25%, with differences under 50% off and 85% right in sign). Trends between faces are barely tested. No measured case had a halogen, a precursor or a large ligand, or was on Mo or a compound.", "No measured case had B, Si, P, a bare cluster or a C–C scission, and the error in an energy of formation grows with each atom.", "A random 75 early fragments were searched again, about three times as hard and from another seed. In rev-vdW-DF2 that found a state over 0.1 eV lower (3% of a mean formation energy) in 6 of them, by at most 0.8 eV. The larger ones among them had had about 50 to 65 starts on PET-MAD, where later ones have 112."], "first_starts_that_became_something_else_on_PET-MAD": {"2 P*": 19}, "formation_energy_eV": {"reaction": "2 PH3(g) → P2* + 3 H2(g)", "rev-vdW-DF2": -2.41, "r²SCAN+rVV10": -2.59, "optB88-vdW": -2.26, "RPBE": -1.71, "range": "0.88 eV, 39% of their mean size (0.33 eV without RPBE)", "signs": "agree"}, "formation_energy_per_atom_eV": {"rev-vdW-DF2": -1.2, "r²SCAN+rVV10": -1.29, "optB88-vdW": -1.13, "RPBE": -0.85}, "in_rev-vdW-DF2": {"bonded": "P to 2 Al and 2 Co (×2)", "bonds_to_the_slab_Å": {"P1–Al(s)": [2.38, 2.4], "P1–Co(s)": [2.54, 2.59], "P2–Co(s)": [2.18, 2.25], "P2–Al(s)": [2.59, 2.79]}, "own_bonds_Å": {"P1–P2": 2.32}, "bader_charge_e": -1.24, "bader_charges_e": {"P1": -0.86, "P2": -0.39}, "work_function_eV": {"clean": 5.0, "with_it": 5.08}, "d_band_centre_of_the_bonded_atoms_when_clean_eV": -0.72, "largest_move_of_a_slab_atom_Å": 0.26, "wavenumbers_cm-1": "90 180 222 255 307 315", "poses_and_their_eV_above_it_on_the_structures_mesh": [["P to 2 Al and 2 Co (×2)", 0.0], ["P to 2 Al and 1 Co (×2)", 0.27]], "structure_Å": "P1 0.00 0.00 1.64; P2 -0.64 2.23 1.62; Al(s) 0.93 1.23 -0.17; Al(s) -0.98 -1.31 -0.11; Co(s) -1.62 1.10 -0.06; Co(s) 1.49 -1.11 -0.09; Al(s) -2.55 3.45 0.00; Co(s) -0.08 3.44 -0.12"}, "run_times": ["a search for a fragment's poses with the learned potential PET-MAD (66 atoms): 133 s on 16 vCPUs (AMD EPYC).", "relaxations with a learned potential, and not DFT (66 atoms): 5 s on one shared H100.", "rev-vdW-DF2 relaxation of a slab, 3 runs (64 to 66 atoms): 17 to 47 s each on 16 vCPUs (AMD EPYC, Intel Xeon).", "rev-vdW-DF2 single point on a slab, with a search for lower electronic states, 3 runs (64 to 66 atoms): 13 to 467 s each on 16 vCPUs (AMD EPYC, Intel Xeon).", "r²SCAN+rVV10 single point on a slab, with a search for lower electronic states, 2 runs (64 to 66 atoms): 60 to 79 s each on 16 vCPUs (AMD EPYC).", "optB88-vdW single point on a slab, with a search for lower electronic states, 2 runs (64 to 66 atoms): 25 to 28 s each on 16 vCPUs (AMD EPYC).", "RPBE single point on a slab, with a search for lower electronic states, 2 runs (64 to 66 atoms): 27 to 36 s each on 16 vCPUs (AMD EPYC).", "rev-vdW-DF2 force constants of an adsorbate by finite differences in the DFT code (66 atoms): 100 s on 16 vCPUs (AMD EPYC)."]}